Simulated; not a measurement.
{"formula": "Si64Se", "space_group": "P-43m", "property": "magnetic ground state among collinear orders", "method": {"name": "r²SCAN", "program": "dft", "known_error": "On metals with no moment on V to Ni or in an f shell in our tests, it told rightly whether a magnet has a net moment or is an antiferromagnet in 4 of 7, gave moments to 7 of 18 that have no magnetic order, and made weak magnets' moments several times too large. Its competing phases and elements may have used one too. Put on one zero, their energies agreed within 0.13 meV per atom in nine of ten, but about one magnetic run in fifty ended in another state."}, "notes": ["The moments are spins alone, and a site's is that within a sphere whose radius is about 0.4 of its atom's shortest bond.", "A label such as Si2 counts that element's sites, in the structure's order.", "r²SCAN can give a metal moments that are too large, or that the real one lacks, and can choose the wrong order."], "caution": "Some of these results are doubtful; see the notes after them.", "values": {"magnetic_order": "antiferromagnetic", "kind_of_order_is_decided_in_this_method": false, "net_moment_μB_per_formula_unit": 0.0, "site_moments_μB": {"Si2": [0.04, -0.04], "Se": [0.38, -0.38]}, "list_of_orders": [{"order": "the ground state's order (spins opposed in all of the Se–Se pairs at 10.95 Å)", "energy_meV_per_magnetic_atom": -4.0}, {"order": "parallel spins", "energy_meV_per_magnetic_atom": 0}, {"order": "spins opposed in 1/3 of the Se–Se pairs at 10.95 Å", "energy_meV_per_magnetic_atom": 11.7}, {"order": "spins opposed in 2/3 of the Se–Se pairs at 10.95 Å", "energy_meV_per_magnetic_atom": 14.7}]}, "structure": {"cell": {"a": 10.947}, "sites": [["Si", "4e", 0.1309, 0.1309, 0.1309], ["Si", "4e", 0.2555, 0.2555, 0.2555], ["Si", "4e", 0.6251, 0.6251, 0.6251], ["Si", "4e", 0.7501, 0.7501, 0.7501], ["Si", "6f", 0.2572, 0, 0], ["Si", "6g", 0.2502, 0.5, 0.5], ["Si", "12h", 0.2512, 0.5, 0], ["Si", "12i", 0.1261, 0.1261, 0.6224], ["Si", "12i", 0.3763, 0.3763, 0.125], ["Se", "1a", 0, 0, 0]], "relaxed_in": "r²SCAN", "starting_structure": "a calculated one from the Open Quantum Materials Database"}, "ground_state": {"method": "r²SCAN", "program": "dft", "energy_above_hull_meV_per_atom": 96}, "notes_on_the_results": {"notes": ["By their coarse meshes of k-points, the list's energies can be several meV off.", "The magnetic order is undecided, since the lowest states are too close to rank with confidence. One of them has a net moment of 2.0 μB per formula unit, and the values are for another. Spins are opposed in all of the Se–Se pairs at 10.95 Å and in none at 15.48 Å. The spins form alternating (111) layers, 6.3 Å apart. With its spins parallel, the net moment is 1.99 μB per formula unit, which counts the spin outside the spheres too.", "This is the lowest state found from five collinear starts. The list's distances and energies, per Se, are from rougher runs with fewer k-points, on the structure relaxed from parallel spins. With the full k-points, and relaxed only where that promised a gain, this state lies 1.2 meV per Se below parallel spins. Relaxing this order promised next to no gain, so its structure is the one to which the parallel start relaxed. The list leaves out the state without moments, which lies at +43."]}}